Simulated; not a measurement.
{"formula": "GdTi2O5", "space_group": "Pbam", "property": "surface energy and band edges", "of": {"face": "(1 0 0)", "termination": "2 O, with Gd at 0.19 Å beneath it as cut"}, "method": {"name": "r²SCAN+U (U = 1.4 eV on Ti) on a slab", "program": "dft", "known_error": "Magnets with a gap are untested, and on ten faces of other crystals ionisation energies were on average 0.8 eV too low in r²SCAN and 0.4 eV off in HSE06, and up to 1.7 and 1.1 too low. No slab in those tests had a U."}, "notes": ["The slab was started in the crystal's magnetic order, and no other was tried at the face.", "The band edges are the crystal's own, and leave out the face's states in the gap.", "The moments are sizes, for each element's outermost atoms, however deep those lie. Each is within a sphere whose radius is about 0.4 of its atom's shortest bond, so a change in that bond at the face changes the value by that alone.", "The cut breaks 11.9 Gd–O (2.41 Å) and 4.0 Ti–O (1.75 Å) bonds per nm², for the two new faces together.", "The slab is bare and stoichiometric. A learned potential (PET-OMat, with Tb for Gd) chose its cut and starting positions, from which r²SCAN+U relaxed it, with its middle held. A reconstruction may have been missed.", "The remaining notes are on the crystal's structure and ground state.", "In our tests on oxides, the gap in r²SCAN with a U missed measured ones by 0.5 eV on average, and was about as often too wide as too narrow.", "r²SCAN+U can choose the wrong magnetic order, or give one to a crystal that really has none."], "caution": "Some of these results are doubtful; see the notes after them.", "structure": {"cell": {"a": 7.611, "b": 8.592, "c": 5.857}, "sites": [["Gd", "4g", 0.1439, 0.331, 0], ["Ti", "4e", 0, 0, 0.2474], ["Ti", "4h", 0.1161, 0.6456, 0.5], ["O", "4f", 0, 0.5, 0.2822], ["O", "4g", 0.1732, 0.0593, 0], ["O", "4h", 0.1633, 0.087, 0.5], ["O", "8i", 0.1088, 0.7905, 0.2501]], "relaxed_in": "r²SCAN+U (U = 1.4 eV on Ti)", "starting_structure": "a guess, made by putting other elements into another crystal's structure, and relaxing or resizing it with learned potentials", "slab": {"atoms": 96, "thickness_A": 22.8, "surface_cell": {"a": 5.86, "b": 8.59, "gamma": 90.0}}}, "values": {"surface_energy_J_per_m2": 1.12, "ionisation_energy_eV": 3.46, "electron_affinity_eV": 2.65, "gap_at_face_eV": 0.67, "filled_surface_states_above_valence_top_eV": 0.14, "tensile_surface_stress_averaged_over_directions_N_per_m": -2.7, "outer_atoms_move_out_from_slab_middle_A": {"O": -0.19}, "moment_within_spheres_of_topmost_atoms_μB": {"Gd": 6.79, "Ti": 0.47}, "their_moment_within_spheres_in_the_crystal_μB": {"Gd": 6.88, "Ti": 0.0}}, "ground_state": {"method": "r²SCAN+U", "program": "dft", "energy_above_hull_meV_per_atom": 0, "magnetic_order": "antiferromagnetic", "kind_of_order_is_decided_in_this_method": false}, "notes_on_the_results": {"notes": ["A calculation of the band edges in HSE06 failed.", "In the slab's middle, the orbitals that have a U started from the crystal's own filling. Near its faces they went on from a thinner slab's, which had started from that too. The free atoms were slightly shaken. Some or all of the outer Ti ions ended in another filling than the crystal's. The outer ions' other fillings weren't searched, and one may lie lower.", "The remaining notes are on the crystal's structure and ground state.", "The magnetic order is undecided, since the lowest states are too close to rank with confidence."]}, "run_times": {"this_property": ["The learned potential PET-OMat, first guess at the structure, which DFT may not use (32 atoms): 11 s on 4 vCPUs (AMD EPYC).", "The learned potential PET-OMat, screening and relaxations of candidate slabs, 4 runs: from 91 s (at most 96 atoms, 1 face) to 8.8 min (at most 96 atoms, 10 faces) on 16 vCPUs, summing to 18 min.", "r²SCAN+U relaxation in a fixed cell, 8 runs (spin-polarised): from 2.4 min (32 atoms, 80 k-points, 6 steps) to 37 min (96 atoms, 9 k-points, cell with vacuum, 10 steps) on 16 vCPUs (AMD EPYC), summing to 2.1 h.", "r²SCAN+U relaxation in a fixed cell, 2 runs (160 atoms, 9 k-points, spin-polarised, cell with vacuum, 7 steps): 12 to 13 min each on 32 vCPUs (AMD EPYC).", "r²SCAN+U single point, 13 runs (spin-polarised): from 89 s (32 atoms, 80 k-points) to 18 min (160 atoms, 12 k-points, cell with vacuum) on 16 vCPUs, summing to 62 min.", "r²SCAN+U single point with band energies, 5 runs (spin-polarised): from 23 s (32 atoms, 24 k-points, bands at 1 k-point) to 20 min (160 atoms, 12 k-points, bands at 17 k-points, cell with vacuum) on 16 vCPUs, summing to 52 min.", "HSE06 single point with band energies (32 atoms, 24 k-points, bands at 4 k-points, spin-polarised): 2.6 min on 16 vCPUs (AMD EPYC).", "HSE06 single point, with its SCF unconverged, 2 runs (64 atoms, 6 k-points, spin-polarised, cell with vacuum): 22 to 32 min each on 16 vCPUs (AMD EPYC).", "HSE06 single point, with its SCF unconverged, 3 runs (96 atoms, 4 k-points, spin-polarised, cell with vacuum): 42 to 89 min each on 32 vCPUs (AMD EPYC), summing to 2.9 h.", "HSE06 single point, unfinished (96 atoms, 4 k-points, spin-polarised, cell with vacuum): 5.0 h on 32 vCPUs (AMD EPYC).", "Together these used 350 vCPU-hours.", "These runs were for 4 cuts of its faces together."]}}